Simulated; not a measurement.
{"property": "adsorption energy", "adsorbate": "Mo(CO)6", "adsorbate_name": "hexacarbonylmolybdenum", "adsorbate_formula": "C6MoO6", "surface": "bare bixbyite Y₂O₃(111)", "series": ["Adsorption of compounds of Mo on bare bixbyite Y₂O₃(111), changing the ligands", "Adsorption of Mo(CO)6 on bare oxides, changing the oxide", "Adsorption of Mo(CO)6 on bixbyite Y₂O₃(111), changing how the surface is ended"], "definition": "The energy of the slab with one adsorbate, less those of the relaxed clean slab and the free adsorbate, so that a negative one means binding. It has no zero-point, thermal or spin–orbit term.", "method": "Plane-wave PAW DFT, with a dipole correction and Gaussian smearing of 0.01 eV, extrapolated to none. r²SCAN+rVV10 relaxed the slabs at a cutoff of 570 eV with the Γ point. rev-vdW-DF2, RPBE-D3, HSE06-D3 and ωB97M-V are self-consistent single points on those structures, at 510 eV (570 for ωB97M-V). D3 is the dftd3 library's, with zero damping for RPBE and Becke–Johnson damping for HSE06. The free adsorbate is in a box, at Γ, relaxed from a conformer that the learned potential OrbMol chose. The DFT code's cutoffs are the middle of a smooth edge, and its single points have its search for lower electronic states. The slab's runs have no spin, and that with the adsorbate was tested for a magnetic state.", "slab": "The slab was cut from the bulk crystal, with 3 trilayers, of which the lowest is held. Its back is bare and relaxed. Its cell has 72 O and 48 Y, and one adsorbate on one side, which is 0.52 per nm².", "search": "The learned potential PET-MAD with D3 and another learned potential proposed poses from 240 starts and 64 further moves. DFT took a few steps in 10 trials, and went on to relax 2. The search was for the whole molecule, and didn't look for its reactions, whose products may lie much lower. Starts were put in contact, so a barrier may lie between the gas and a structure here.", "known_errors": "Against 25 measured energies of small molecules on bare MgO, TiO₂ and ZnO, r²SCAN+rVV10 passed our check. It missed them by 0.12 eV on average (20% of their mean), always binding too strongly, and changes between like cases by 0.08 eV (23%). The other methods' errors in the energies were 9% in rev-vdW-DF2, 17% in RPBE-D3, 24% in HSE06-D3 and 19% in ωB97M-V. None of those adsorbates had Mo, so this case counts as unchecked. In 76 adsorptions of molecules on silicon and, less often, its oxide and nitride, mostly weak ones, the mean differences from our values corrected to CCSD(T) were 8% (0.05 eV) for r²SCAN+rVV10, 10% for rev-vdW-DF2, 12% for ωB97M-V, 15% for RPBE-D3 and 17% for HSE06-D3. In 70 random cases, two searches that were at least as thorough as this one differed by over 0.05 eV in five (by up to 1.2 eV, or about 50%), and in a sixth only one of them found a minimum with the molecule whole. So a lower structure is missed in a few per cent or more. In 25 cases, 1.3 to 2 times the area moved the energy by 0.02 eV on average (1%), and 0.19 at most. In 27 cases on nine crystalline faces, a slab half as thick again moved it by 0.01 eV on average (1%) and 0.08 at most, but on rutile TiO₂(110) the thickness moved it by up to 0.3 eV (12%).", "adsorption_energy_eV": {"r²SCAN+rVV10": -2.09, "rev-vdW-DF2": -1.69, "RPBE-D3": -1.32, "HSE06-D3": -2.18, "ωB97M-V": -1.95}, "agreement": "The 5 functionals agree on the sign. They span 0.86 eV, or 41% of r²SCAN+rVV10's value.", "log10_of_the_desorption_rate_per_s": {"about": "Only an estimate, which takes the binding energy for the barrier. Its prefactor of 1e16 per second is assumed, and could be off by two or three powers of ten. Each 0.1 eV of error in the energy is about another, and r²SCAN+rVV10 mostly binds too strongly, so the true rate is probably higher, and may lie outside the range. A reaction may come first.", "150 °C": {"r²SCAN+rVV10": -9, "range_over_the_functionals": [-10, 0]}, "300 °C": {"r²SCAN+rVV10": -2, "range_over_the_functionals": [-3, 4]}}, "in_r²SCAN+rVV10": {"geometry": {"about": "A bond here is a distance within 0.4 Å of the sum of two covalent radii, or 0.3 Å with H.", "binding": "2 of its O are each bonded to 1 Y of the surface; 1 of its C is bonded to 1 O of the surface; 1 of its O is bonded to 2 Y of the surface.", "bonds_to_the_surface": {"adsorbate O (which had bonds to 1 C) to surface Y (which had bonds to 5 O)": {"ang": [2.38, 2.72, 2.76, 2.78], "bond_index_ICOBI": [0.31, 0.13, 0.11, 0.11]}, "adsorbate C (which had bonds to 1 Mo and 1 O) to surface O (which had bonds to 3 Y)": {"ang": [1.35], "bond_index_ICOBI": [1.14]}}, "height_of_its_lowest_O_over_the_outermost_O_ang": 0.84, "its_most_changed_bonds_free_and_adsorbed_ang": {"Mo–C": [[2.054, 2.258], [2.054, 1.962], [2.054, 1.993], [2.054, 2.111]], "C–O": [[1.141, 1.251], [1.141, 1.181], [1.141, 1.168], [1.141, 1.135]]}, "angles_free_and_adsorbed_deg": {"at its bonded C": [[180.0], [122.0]]}, "largest_move_in_the_slab_but_for_H_ang": {"O": 0.37}, "shortest_distance_to_its_periodic_images_ang": 9.53}, "parts_of_the_energy_eV": {"straining_the_slab": 1.31, "straining_the_adsorbate": 1.9, "joining_the_two_in_those_shapes": -5.3}, "rVV10's_term_within_the_whole_eV": -0.59, "bader_charges_e": {"net_on_the_adsorbate's_atoms": -0.36, "at_its_closest_bonds_before_and_after": {"adsorbate C (which had bonds to 1 Mo and 1 O)": [0.93, 1.21], "surface O (which had bonds to 3 Y)": [-1.46, -1.35], "adsorbate O (which had bonds to 1 C)": [-1.18, -1.29], "surface Y (which had bonds to 5 O)": [2.19, 2.21]}}, "dipole_of_the_free_adsorbate_debye": 0.0, "shift_of_the_vacuum_level_on_adsorption_eV": 0.31, "other_relaxed_structures": [{"binding": "1 of its O is bonded to 3 Y of the surface; 1 of its C is bonded to 1 O and 1 Y of the surface; 2 of its O are each bonded to 1 Y of the surface; 1 of its C is bonded to 1 Y of the surface. Within the slab 2 Y–O bonds opened.", "closest_bonds": ["adsorbate O (which had bonds to 1 C) to surface Y (which had bonds to 5 O), 2.38 Å", "adsorbate C (which had bonds to 1 Mo and 1 O) to surface O (which had bonds to 3 Y), 1.26 Å"], "energy_from_the_same_zero_eV": -1.86}], "structure": {"about": "In Å, from the slab's nearest atom, with z along the outward normal.", "cell_ang": [[14.966, 0.0, 0.0], [-7.483, 12.961, 0.0], [0.0, 0.0, 29.0]], "adsorbate": ["Mo 1.80 1.05 2.41", "C 0.43 1.98 3.72", "O -0.26 2.51 4.45", "C 2.28 2.80 1.59", "O 2.62 3.79 1.07", "C -0.02 0.78 1.10", "O -1.09 1.38 1.32", "C 3.20 1.29 3.86", "O 4.00 1.43 4.67", "C 1.20 -0.85 3.04", "O 0.86 -1.90 3.33", "C 3.29 0.25 1.41", "O 4.28 -0.16 0.93"], "nearest_atoms_of_the_slab": ["O 0.00 0.00 0.00", "Y -1.92 1.28 -0.90", "Y 4.14 4.34 -1.12", "Y 3.86 -2.30 -0.75", "Y 5.78 1.28 -0.91", "O 5.38 -0.86 -1.64", "Y 1.76 1.17 -1.16", "O 0.03 2.61 -1.30", "O 2.28 5.58 -1.35", "O 3.65 2.13 -1.36", "O 2.26 -0.90 -1.67", "O -3.66 0.02 -0.42", "Y 0.13 4.87 -1.14", "Y 0.38 -2.16 -0.98", "O 5.79 -3.25 -0.21", "O 1.99 -3.11 0.10", "O 5.97 3.38 -0.39", "O 7.71 0.32 -0.37", "Y 7.37 -1.86 -0.74"]}}, "orbital_levels_from_the_vacuum_eV": {"about": "A thin slab's edges differ from a thick crystal's, and may be those of either face. An empty level within 1.2 eV of the vacuum is left out.", "r²SCAN+rVV10": {"clean_slab_over_the_whole_zone": {"highest_filled": -5.7, "lowest_empty": -2.19}, "free_adsorbate": {"highest_filled": -6.56, "lowest_empty": -2.65}, "with_the_adsorbate_on_the_mesh": {"highest_filled": -6.02, "lowest_empty": -3.05, "shares_of_those_on_the_adsorbate": [0.0, 0.95]}}, "HSE06": {"clean_slab_over_the_whole_zone": {"highest_filled": -6.37, "lowest_empty": -1.99}, "free_adsorbate": {"highest_filled": -6.91, "lowest_empty": -2.27}, "with_the_adsorbate_on_the_mesh": {"highest_filled": -6.67, "lowest_empty": -2.67, "shares_of_those_on_the_adsorbate": [0.0, 0.94]}}}, "runs_below": "They are those on the slab with its adsorbate, and any that ran out of memory. The references' had like inputs, and are left out with their warnings. The first steps were stopped after six on purpose, which the DFT code can call a failure.", "run_times": ["relaxations with a learned potential, and not DFT (133 atoms): 22 s on one shared H100.", "search for poses with the learned potential PET-MAD-S 1.6.0 and D3 (133 atoms): 1,887 s on 16 vCPUs (AMD EPYC).", "r²SCAN+rVV10 first steps from several poses in the DFT code, 3 runs (133 atoms): 215 to 766 s each on 8 vCPUs (AMD EPYC, Intel Xeon).", "r²SCAN+rVV10 relaxation, 2 runs (133 atoms): 135 to 143 s each on 8 vCPUs (AMD EPYC).", "r²SCAN+rVV10 single point, 2 runs (133 atoms): 284 to 426 s each on 16 vCPUs (Intel Xeon).", "rev-vdW-DF2 and RPBE single points (133 atoms): 75 s on 8 vCPUs (AMD EPYC).", "HSE06 single point (133 atoms): 915 s on 8 vCPUs (AMD EPYC).", "run in the DFT code that needed more memory: 833 s on 8 vCPUs (AMD EPYC).", "ωB97M-V single point (133 atoms): 1,208 s on 16 vCPUs (AMD EPYC)."]}